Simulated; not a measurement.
{"formula": "AgMgAsO4", "space_group": "I-4", "property": "point defect", "of": {"defect": "Ag on Mg's site"}, "method": {"name": "HSE06 supercell at one k-point, with the atoms held where r²SCAN left them after a search in PBEsol, and corrected for its size", "program": "VASP 6.6.1, with our DFT code for the band gap and the permittivities, and pydefect 0.10.1 for the correction", "known_error": "This sort of defect wasn't checked systematically, but donors' levels deeper than 0.1 eV were 0.3 eV from measured ones on average, and anion vacancies' 0.5 eV; it binds localised holes less deeply than our study in r²SCAN, by up to 2 eV in the widest gaps."}, "notes": ["Charges from +1 to −3 were calculated, in a supercell of 56 atoms whose images lie 10.5 Å apart. There, at one mean-value k-point, away from Γ, VASP relaxed 15 defect structures with PBEsol, and then, with r²SCAN, the best at each charge that the defect held. A relaxation stops, often at its first step in the second functional, once it is predicted to gain under 4 meV more in the first or 8 meV in the second, and that gain is counted. One that runs out of steps may have up to 50 meV left. The size correction (after Kumagai and Oba) uses a static permittivity of 5.5 to 7.8 by axis.", "Only the nearest neighbours are listed, so longer bonds may be left out.", "The remaining notes are on the crystal's structure and ground state.", "r²SCAN puts Cu's and Ag's filled d levels too high, so such a compound's gap is typically 0.8 to 1.5 eV too narrow, and can close."], "caution": "Some of these results are doubtful; see the notes after them.", "values": {"host_band_gap_eV": 3.52, "stable_charges": [0, -1], "further_charges_may_be_stable": true, "transition_levels": [{"charges": "0/-1", "above_valence_band_eV": 1.54, "below_conduction_band_eV": 1.97}]}, "structure": {"cell": {"a": 5.25, "c": 7.857}, "sites": [["Ag", "2a", 0, 0, 0], ["Mg", "2b", 0, 0, 0.5], ["As", "2c", 0, 0.5, 0.25], ["O", "8g", 0.1494, 0.2806, 0.3713]], "relaxed_in": "r²SCAN", "starting_structure": "a calculated one from the Alexandria database"}, "ground_state": {"method": "r²SCAN", "program": "our DFT code", "energy_above_hull_meV_per_atom": 55, "magnetic_order": "none"}, "notes_on_the_results": {"notes": ["VASP then ran HSE06 on three of the defect's structures and on the perfect cell, with the atoms held. Those are the states that were stable in r²SCAN or might become so, with any other spin that lay lowest in PBEsol but that neither of the two could hold, and the hybrid hasn't tested any other charge. The valence-band top is the perfect cell's highest level, moved by r²SCAN's step from its k-point to the true top, and the gap of 3.5 eV is HSE06's by our DFT code.", "As the Fermi level rises through the gap, the defect's charge goes from 0 to −1. (0/−1) lies 1.54 eV above the valence-band top and 1.97 eV below the conduction-band bottom. No positive state was found to be stable in the gap (but no starting structure put a second hole into the first one's distortion).", "Counting from the valence-band top, the study from r²SCAN's energies, in the same gap, has (0/−1) at 2.25 eV. That study's energy at a charge of 0 isn't plain r²SCAN's, whose self-interaction tends to spread a carrier. The trapped hole's energy is taken from its orbital, as calculated in the same structure without that carrier.", "At a charge of −1, it has 4 O at 2.19 to 2.38 Å, where Mg had 4 O at 1.95 Å, and lies 0.5 Å off the site. At a charge of 0, with one unpaired electron and 51% of the atoms' spin on one Ag, it has 4 O at 2.14 to 2.17 Å, where Mg had 4 O at 1.95 Å.", "With self-interaction taken out, the study in r²SCAN traps a hole 2.25 eV from the valence-band top, at a charge of 0. Methods can differ by half an eV or more on such a carrier, even on one structure.", "Where Ag has a partly filled d or f shell, its levels are less sure, since its structures and spins come from semilocal functionals, and a hybrid too can misplace such a shell. At a charge of +1, r²SCAN's own state would be stable. It is left out, since this method can't put a further hole's energy on the same footing as the trapped first one's, so the defect may well turn positive.", "HSE06 often makes so wide a gap too narrow, by a few tenths of an eV or, in the widest, by over 2 eV, so levels may lie further from one edge or both than is given, and one just inside the true gap may be missed."]}, "run_times": {"this_property": ["Our DFT code, r²SCAN single point (7 atoms, 72 k-points): 6 s on 4 vCPUs (AMD EPYC).", "Our DFT code, HSE06 single point with band energies (7 atoms, 5×5×5 k-mesh, bands at 1 k-point): 24 s on 16 vCPUs (AMD EPYC).", "Our DFT code, r²SCAN single point with band energies (7 atoms, 6×6×6 k-mesh, bands at 4 k-points): 8 s on 4 vCPUs (AMD EPYC).", "Our DFT code, r²SCAN DFPT Γ-point phonons, permittivity and Born charges with their ground state (7 atoms, 5×5×5 k-mesh, further k-points of its own for the field's response): 15 s on 16 vCPUs (AMD EPYC).", "pydefect, finite-size charge corrections, 27 runs: 2 s each on 4 vCPUs, summing to 54 s.", "Its runs, timed or not, include those on the perfect crystal, and the semilocal search for the defect's structures."]}}